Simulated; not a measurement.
{"subject": "InAs with Se on 3.7% of the As sites (6.6×10²⁰ cm⁻³)", "series": ["Dopants on 3.7% of the As sites of InAs (6.6×10²⁰ cm⁻³)", "Se on As in InAs"], "host": {"name": "InAs", "space_group": "F-43m", "conventional_vectors_ang": {"a": [6.082, 0.0, 0.0], "b": [0.0, 6.082, 0.0], "c": [0.0, 0.0, 6.082]}, "about": "Its lattice was relaxed beforehand in our DFT code, with r²SCAN+rVV10.", "conduction_edge_at": "Γ", "valence_edge_at": "Γ"}, "cell": {"about": "One neutral dopant in a periodic cell with the undoped lattice, so the dopants form an ordered array, all of them substitutional, with no pairs, clusters or compensating defects. It doesn't show whether so much can be dissolved, or how much of it would be active in a real sample. In particular, one neutral dopant can't form a negative DX centre by taking another's electron.", "formula": "In27As26Se", "nearest_dopants_apart_ang": 12.9, "vectors_ang": [[0.0, 9.123, 9.123], [9.123, 0.0, 9.123], [9.123, 9.123, 0.0]]}, "structure": {"method": "r²SCAN in VASP 6.6.1 (our patched build), on a k-mesh of 3×3×3, through Γ, with our own optimiser. PBEsol first relaxed 6 starts with no symmetry in a cell of 64 atoms: the dopant on its site, with its neighbours moved out or in, with a bond broken in either of two ways, and shaken. r²SCAN then relaxed the lowest few there, each with the symmetry that it nearly had, and the best once more with no symmetry and a bond stretched. The lowest, and up to three others that might be lower at this concentration, were then relaxed in this cell. A form with less symmetry is taken only if it's lower by about 0.03 eV. In r²SCAN, a dopant whose valence differs from the replaced atom's began with a moment, and unless one is given lost it, or was lower without it. A hybrid's own relaxation, which wasn't run, might trap a carrier that this leaves free.", "site": "As site, beside 4 In", "point_group": "-43m", "keeps_the_site's_symmetry": true, "dopant's_move_ang": 0.0, "bonds_ang": ["In 2.736", "In 2.736", "In 2.736", "In 2.736"], "the_replaced_atom's_bonds_ang": ["In 2.634", "In 2.634", "In 2.634", "In 2.634"], "atoms_near_the_dopant_ang": ["Se 0.000 0.000 0.000", "In -1.580 1.580 1.580", "In 1.580 -1.580 1.580", "In -1.580 -1.580 -1.580", "In 1.580 1.580 -1.580"]}, "lattice_strain": {"method": "r²SCAN in VASP 6.6.1 (our patched build): the doped cell's stress, less the undoped cell's and corrected for the plane waves' cutoff and the forces left on its atoms, over the host's stiffness. This is the strain that would free the cell, to first order, averaged over the dopant's orientations. It includes the free carriers' own effect. The bands below are at the undoped lattice, and the gap's further change is the undoped host's under this strain, in r²SCAN.", "known_error": "Against measured lattices, for 17 dopants in Si, Ge, diamond, GaAs, GaSb and two oxides, the median error in the strain over the dopants' density was 0.25 Å³, or 9%, with every sign right, which passed our check. In those oxides, Nb's in SrTiO₃ was 1% too large, and Sn's in In₂O₃ 37% too small. It has no layered host. ", "mean_linear_strain_percent": 0.263, "linear_strain_over_the_dopants'_density_ang3": 3.99, "gap's_further_change_eV": -0.043}, "bands": {"method": "Each method is a self-consistent run in VASP 6.6.1 (our patched build) on the structure above, with a Gaussian smearing of 0.08 eV and no spin–orbit coupling. Our own script unfolds its orbitals by projecting them on the host's Bloch states. A doped cell's band edge is where most of the weight of the host's edge state has gone, so the dopant's own states may lie in the gap beyond it. Where the dopant splits degenerate states, an edge or valley is the mean of those that fold onto one k-point of the cell. Changes are from the same cell with no dopant, and an edge's own shift is against the mean potential at the cores of the host's atoms beyond the dopant's neighbours. A share on an atom is that of the weight within all the atoms' spheres. Carriers count as free where over half of their orbital (or 35%, if that gives a whole number of them) lies on the host's few states nearest the edge, or nearly all on its nearest dozen, and the edge itself holds some. Two filled orbitals that share one such state evenly count as one. The plane waves reach 330 eV, with the PAW files As_GW, In_d_GW and Se_GW. The undoped host's Fermi surface for that many carriers comes from fine k-meshes of its primitive cell, in the same method, at 0 K, and gives the rigid bands' values. The unfolded band's shift and slope at 4 pairs of k-points then give the values with the dopant, and those with the same carriers in a uniform background in its place. Those points lie away from the array's Bragg planes, on HSE06's surface for the nearest of 0.5, 1, 2 or 3 carriers in the cell. An ordered array also slows an orbital just by mixing in the host's states that it folds nearby, as a random alloy wouldn't. So the slope is divided by that which the same mixture of up to 14 of the nearest would have in the rigid bands. The Fermi level and the edges keep the array's repulsion between those states, except among nearly level ones, whose mean is taken. The optical mass is ne²/ε₀ωp², with ωp unscreened, so a measured plasma edge lies lower by about √ε∞. It has no enhancement by phonons. None of these functionals has the carriers' dynamical screening, which narrows a real doped crystal's gap, and only the hybrid has part of their exchange. The absorption edge is the lowest vertical transition that the carriers don't block, whether or not it's allowed, with no excitons or band tails. The band that holds no carriers is taken to shift as its edge does. The array folds host states near the conduction edge onto each other, and the dopant's self-consistent potential mixes them. The scattering potential is the root-mean-square matrix element between those that first become nearly level, about 1.21 eV from the edge and 0.60 Å⁻¹ apart, times the cell's volume. Where a second band is nearly level at the same wavevector, the mean includes the element with it too, which may be zero by symmetry. In the Born approximation the rate of scattering between them goes as its square. It isn't a mobility, and says nothing of scattering between other states. It's left out where the dopant mixes them strongly with further levels.", "known_error": "The masses missed our check against measured plasma energies: for 10 pairs of host and dopant, HSE06's median error was 32%, and the meta-GGAs' 19 to 34%. In HSE06, Mo in In₂O₃ got no mass, and counts as a miss. P in Ge was within 1%, Sn in In₂O₃ about 10% too light, C in GaAs 45% too heavy, and Nb in SrTiO₃ 65% too light. Two labs' masses for Al in ZnO themselves differ by a factor of 1.8. The rise of the absorption edge, or of the Fermi level over the valence edge, missed our check: for 10 donors in oxides and GaN, HSE06's was always above the measured one, by a median of 0.24 eV, or 82%, and the meta-GGAs' by 0.23 to 0.29 eV. It had the right order in 39 of the 41 pairs of one lab's samples that differ by over 0.05 eV. The gap's narrowing by carriers missed our check: for Si in β-Ga₂O₃ and Zn in GaAs, HSE06 gave only about 12% of that inferred from measurements, and the meta-GGAs about 5%. In our tests on F in ZnO and Al in Si, a cutoff of 620 eV with finer grids moved the meta-GGAs' change of gap, Fermi level and mass by at most 1%. For Al in 54 atoms of Si, a finer k-mesh moved HSE06's by 3%, 1% and under 1%. The array's shape matters. For 147 dopants in two shapes of cell, scaled to one concentration, r²SCAN's change of gap differed by a median of 0.012 eV (28% of it), and for one in ten by over 0.04 eV, or more than its own size. Between two shapes of cell, for 120 donors and acceptors in r²SCAN, the dopant's effect on the Fermi level differed by a median of 0.006 eV (2% of its depth), and for one in ten by over 0.04 eV (9%). Its effect on the mass differed by under 4% of the mass for nine in ten. ", "HSE06, a screened hybrid": {"k_mesh": "2×2×2, through Γ", "spin": "It was run without spin.", "outcome": "Each dopant gives 1 free electron to the host's conduction band, or 6.6×10²⁰ cm⁻³.", "undoped_gap_eV": 0.394, "gap_change_eV": -0.051, "conduction_edge": {"shift_eV": -0.121, "weight_kept_percent": 98, "on_the_dopant_percent": 1.8}, "valence_edge": {"shift_eV": -0.07, "weight_kept_percent": 98, "on_the_dopant_percent": 1.4}, "free_electrons": {"with_the_dopant": {"fermi_level_above_the_conduction_edge_eV": 1.417, "fermi_level_above_the_valence_edge_eV": 1.76, "absorption_edge's_rise_eV": 1.456, "optical_mass_in_electron_masses": 0.234, "unscreened_plasma_energy_eV": 1.97}, "undoped_in_a_uniform_background": {"gap_change_eV": -0.038, "fermi_level_above_the_conduction_edge_eV": 1.402, "absorption_edge's_rise_eV": 1.455, "optical_mass_in_electron_masses": 0.23, "unscreened_plasma_energy_eV": 1.99}, "undoped_with_rigid_bands": {"fermi_level_above_the_conduction_edge_eV": 1.391, "absorption_edge's_rise_eV": 1.482, "optical_mass_in_electron_masses": 0.232, "unscreened_plasma_energy_eV": 1.98, "states_at_the_fermi_level_per_eV_cm3": 3.3e+21}}, "band_at_the_fermi_surface": {"slope_over_the_undoped_band's": 0.99, "at_each_pair_of_k_points": [1.0, 0.99, 0.99, 0.99], "with_only_the_seven_nearest_put_down_to_the_array": 0.98, "with_the_array's_own_slowing": 0.93, "weight_kept_percent": 93, "on_the_dopant_percent": 2.6, "mostly_in_its_shell": "s", "on_the_replaced_atom_when_undoped_percent": 1.5}, "scattering_potential_for_electrons_eV_ang3": 88.0}, "r²SCAN, a meta-GGA": {"k_mesh": "6×6×6, through Γ", "spin": "It was run without spin.", "outcome": "Each dopant gives 1 free electron to the host's conduction band, or 6.6×10²⁰ cm⁻³.", "gap_change_eV": -0.02, "conduction_edge": {"shift_eV": -0.089, "weight_kept_percent": 99, "on_the_dopant_percent": 1.6}, "valence_edge": {"shift_eV": -0.068, "weight_kept_percent": 97, "on_the_dopant_percent": 1.4}, "free_electrons": {"with_the_dopant": {"fermi_level_above_the_conduction_edge_eV": 1.352, "fermi_level_above_the_valence_edge_eV": 1.46, "absorption_edge's_rise_eV": 1.415, "optical_mass_in_electron_masses": 0.241, "unscreened_plasma_energy_eV": 1.94}, "undoped_in_a_uniform_background": {"gap_change_eV": -0.009, "fermi_level_above_the_conduction_edge_eV": 1.343, "absorption_edge's_rise_eV": 1.417, "optical_mass_in_electron_masses": 0.237, "unscreened_plasma_energy_eV": 1.96}, "undoped_with_rigid_bands": {"fermi_level_above_the_conduction_edge_eV": 1.344, "absorption_edge's_rise_eV": 1.428, "optical_mass_in_electron_masses": 0.237, "unscreened_plasma_energy_eV": 1.96, "states_at_the_fermi_level_per_eV_cm3": 3.5e+21}, "rigid_bands'_change_with_spin_orbit_coupling": {"fermi_level's_depth_eV": -0.002, "optical_mass_percent": 0}}, "band_at_the_fermi_surface": {"slope_over_the_undoped_band's": 0.99, "at_each_pair_of_k_points": [0.99, 0.99, 0.99, 0.98], "with_only_the_seven_nearest_put_down_to_the_array": 0.98, "with_the_array's_own_slowing": 0.93, "weight_kept_percent": 93, "on_the_dopant_percent": 2.3, "mostly_in_its_shell": "s", "on_the_replaced_atom_when_undoped_percent": 1.4}, "scattering_potential_for_electrons_eV_ang3": 76.0}, "TASK, a meta-GGA made for band gaps": {"k_mesh": "6×6×6, through Γ", "spin": "It was run without spin.", "outcome": "Each dopant gives 1 free electron to the host's conduction band, or 6.6×10²⁰ cm⁻³.", "gap_change_eV": -0.028, "conduction_edge": {"shift_eV": -0.1, "weight_kept_percent": 98, "on_the_dopant_percent": 1.8}, "valence_edge": {"shift_eV": -0.072, "weight_kept_percent": 97, "on_the_dopant_percent": 1.3}, "free_electrons": {"with_the_dopant": {"fermi_level_above_the_conduction_edge_eV": 1.296, "fermi_level_above_the_valence_edge_eV": 1.922, "absorption_edge's_rise_eV": 1.365, "optical_mass_in_electron_masses": 0.267, "unscreened_plasma_energy_eV": 1.84}, "undoped_in_a_uniform_background": {"gap_change_eV": -0.023, "fermi_level_above_the_conduction_edge_eV": 1.288, "absorption_edge's_rise_eV": 1.362, "optical_mass_in_electron_masses": 0.261, "unscreened_plasma_energy_eV": 1.86}, "undoped_with_rigid_bands": {"fermi_level_above_the_conduction_edge_eV": 1.285, "absorption_edge's_rise_eV": 1.382, "optical_mass_in_electron_masses": 0.263, "unscreened_plasma_energy_eV": 1.86, "states_at_the_fermi_level_per_eV_cm3": 3.5e+21}}, "band_at_the_fermi_surface": {"slope_over_the_undoped_band's": 0.98, "at_each_pair_of_k_points": [0.99, 0.98, 0.98, 0.98], "with_only_the_seven_nearest_put_down_to_the_array": 0.98, "with_the_array's_own_slowing": 0.94, "weight_kept_percent": 94, "on_the_dopant_percent": 2.7, "mostly_in_its_shell": "s", "on_the_replaced_atom_when_undoped_percent": 1.6}, "scattering_potential_for_electrons_eV_ang3": 82.0}, "LAK, a meta-GGA made for gaps and bonding": {"k_mesh": "6×6×6, through Γ", "spin": "It was run without spin.", "outcome": "Each dopant gives 1 free electron to the host's conduction band, or 6.6×10²⁰ cm⁻³.", "gap_change_eV": -0.029, "conduction_edge": {"shift_eV": -0.096, "weight_kept_percent": 98, "on_the_dopant_percent": 1.9}, "valence_edge": {"shift_eV": -0.067, "weight_kept_percent": 97, "on_the_dopant_percent": 1.3}, "free_electrons": {"with_the_dopant": {"fermi_level_above_the_conduction_edge_eV": 1.227, "fermi_level_above_the_valence_edge_eV": 1.786, "absorption_edge's_rise_eV": 1.283, "optical_mass_in_electron_masses": 0.256, "unscreened_plasma_energy_eV": 1.88}, "undoped_in_a_uniform_background": {"gap_change_eV": -0.008, "fermi_level_above_the_conduction_edge_eV": 1.213, "absorption_edge's_rise_eV": 1.289, "optical_mass_in_electron_masses": 0.251, "unscreened_plasma_energy_eV": 1.9}, "undoped_with_rigid_bands": {"fermi_level_above_the_conduction_edge_eV": 1.214, "absorption_edge's_rise_eV": 1.299, "optical_mass_in_electron_masses": 0.252, "unscreened_plasma_energy_eV": 1.9, "states_at_the_fermi_level_per_eV_cm3": 3.6e+21}}, "band_at_the_fermi_surface": {"slope_over_the_undoped_band's": 0.98, "at_each_pair_of_k_points": [0.99, 0.99, 0.98, 0.98], "with_only_the_seven_nearest_put_down_to_the_array": 0.97, "with_the_array's_own_slowing": 0.92, "weight_kept_percent": 93, "on_the_dopant_percent": 2.5, "mostly_in_its_shell": "s", "on_the_replaced_atom_when_undoped_percent": 1.4}, "scattering_potential_for_electrons_eV_ang3": 86.0}}, "run_times": ["PBEsol relaxation of a doped cell in VASP, 6 runs (64 atoms): 255 to 531 s each on 8 vCPUs (AMD EPYC).", "r²SCAN relaxation of a doped cell in VASP, 2 runs (64 atoms): 937 to 4,610 s each on 32 vCPUs (AMD EPYC).", "r²SCAN relaxation of a doped cell in VASP (54 atoms): 805 s on 16 vCPUs (AMD EPYC).", "r²SCAN bands of the doped cell in VASP (54 atoms): 994 s on 32 vCPUs (AMD EPYC).", "r²SCAN stress of the doped cell in VASP (54 atoms): 1,947 s on 32 vCPUs (AMD EPYC).", "r²SCAN stress of the undoped cell in VASP (54 atoms): 1,851 s on 32 vCPUs (AMD EPYC).", "r²SCAN bands of the undoped cell in VASP (54 atoms): 921 s on 32 vCPUs (Intel Xeon).", "r²SCAN bands of the undoped cell with carriers in a uniform background in VASP (54 atoms): 1,957 s on 32 vCPUs (AMD EPYC).", "TASK bands of the doped cell in VASP (54 atoms): 1,562 s on 32 vCPUs (AMD EPYC).", "TASK bands of the undoped cell in VASP (54 atoms): 1,271 s on 32 vCPUs (AMD EPYC).", "TASK bands of the undoped cell with carriers in a uniform background in VASP (54 atoms): 1,565 s on 32 vCPUs (AMD EPYC).", "LAK bands of the doped cell in VASP (54 atoms): 1,118 s on 32 vCPUs (AMD EPYC).", "LAK bands of the undoped cell in VASP (54 atoms): 1,525 s on 32 vCPUs (AMD EPYC).", "LAK bands of the undoped cell with carriers in a uniform background in VASP (54 atoms): 1,530 s on 32 vCPUs (Intel Xeon).", "HSE06 bands of the doped cell in VASP (54 atoms): 10,448 s on 32 vCPUs (AMD EPYC).", "HSE06 bands of the undoped cell in VASP (54 atoms): 6,918 s on 32 vCPUs (Intel Xeon).", "HSE06 bands of the undoped cell with carriers in a uniform background in VASP (54 atoms): 10,082 s on 32 vCPUs (AMD EPYC)."]}